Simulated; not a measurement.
{"formula": "Cs2SO4", "space_group": "Pnma", "property": "point defect", "of": {"defect": "interstitial Cu"}, "method": {"name": "r²SCAN supercell at one k-point, searched from several starting structures in PBEsol, corrected for its size, and set against HSE06's band edges", "program": "VASP 6.6.1, with our DFT code for the band edges and the permittivity, and pydefect 0.10.1 for the correction", "known_error": "Twenty-nine levels of Ti to Cu, nearly all in tetrahedral semiconductors, were 0.2 eV from measured ones on average, but both in gaps of over 3.5 eV were 0.8 too high; formation energies were 0.5 eV off for Schottky and Frenkel pairs, nearly all in halides, and a like calculation of neutral oxygen vacancies was 0.8 eV off."}, "notes": ["Charges from +3 to −1 were calculated, in a supercell of 56 atoms whose images lie 10.4 Å apart. There, at one mean-value k-point, away from Γ, VASP relaxed 13 defect structures with PBEsol, and then, with r²SCAN, the best at each charge that the defect held. A relaxation stops, often at its first step in the second functional, once it is predicted to gain under 4 meV more in the first or 8 meV in the second, and that gain is counted. One that runs out of steps may have up to 50 meV left. The size correction (after Kumagai and Oba) uses a static permittivity of 6.4 to 7.0 by axis.", "Where Cu has a partly filled d or f shell, its levels are less sure, since r²SCAN misplaces such a shell.", "Each charge's spin was chosen at a k-point that splits degenerate levels, and in PBEsol unless another came close there, so a higher one may be the true one. Only its likeliest places were calculated, so a lower one may have been missed. Only the nearest neighbours are listed, so longer bonds may be left out.", "The remaining notes are on the crystal's structure and ground state.", "The gap in r²SCAN is typically 20 to 30% too narrow, by our tests."], "caution": "Some of these results are doubtful; see the notes after them.", "values": {"stable_charges": null, "transition_levels": null, "formation_energy_with_fermi_level_at_valence_band_top_eV": null, "formation_energy_with_fermi_level_in_mid_gap_eV": null}, "structure": {"cell": {"a": 8.279, "b": 6.259, "c": 10.962}, "sites": [["Cs", "4c", 0.0121, 0.25, 0.1982], ["Cs", "4c", 0.3264, 0.25, 0.9086], ["S", "4c", 0.2587, 0.25, 0.5828], ["O", "4c", 0.2026, 0.25, 0.4536], ["O", "4c", 0.4376, 0.25, 0.5881], ["O", "8d", 0.1949, 0.056, 0.6448]], "relaxed_in": "r²SCAN", "starting_structure": "a measured one from the Crystallography Open Database"}, "ground_state": {"method": "r²SCAN", "program": "our DFT code", "energy_above_hull_meV_per_atom": 0, "magnetic_order": "none"}, "notes_on_the_results": {"notes": ["The band edges are HSE06's, by our DFT code, 7.0 eV apart. Aligned by the mean electrostatic potential, HSE06's valence-band top lies 0.84 eV below r²SCAN's, and its conduction-band bottom 0.15 eV above r²SCAN's, whose gap is 6.03 eV with the supercell's settings. Unless it is said below, a deep level stays put while those edges move, so its depth changes by that edge's shift.", "The defect's levels aren't settled, since at a charge of +3 a run didn't finish or didn't settle.", "The study goes on without counting those runs of the defect, so none of the numbers below is settled. That leaves no calculated state at a charge of +3, though one there may be stable. It may lie far lower, so any formation energy below may be far too high, and any charge beyond those that were calculated is a guess. As the Fermi level rises through the gap, the defect's charge goes from +2 to +1, then 0, then −1. (+2/+1) lies 1.35 eV above the valence-band top and 5.67 eV below the conduction-band bottom. (+1/0) lies 4.96 eV above the valence-band top and 2.06 eV below the conduction-band bottom. (0/−1) lies 5.51 eV above the valence-band top and 1.50 eV below the conduction-band bottom.", "At a charge of +1, it has 2 O at 1.85 Å. At a charge of 0, with one unpaired electron and 61% of the atoms' spin on one Cu, it has 2 O at 2.04 to 2.27 Å, and one Cs atom has moved 0.8 Å away from it. At a charge of +2, with one unpaired electron and 62% of the atoms' spin on one Cu, it has 4 O at 1.89 to 2.09 Å, and 2 O atoms have moved 1.1 to 1.3 Å towards it. At a charge of −1, it has 3 O at 2.65 to 2.72 Å, 1 Cs at 2.89 Å and 1 S at 2.97 Å, and one Cs atom has moved 1.1 Å away from it.", "Formation energy, not settled: 2.91 eV with the Fermi level in mid-gap (−1.95 eV at the valence-band top and 2.86 eV at the conduction-band bottom), under the conditions of growth that favour the defect most, with a chemical potential, counted from the element at 0 K, of 0.00 eV for Cu, in equilibrium with elemental Cu. Where the energy is below zero, the defect would form until it had moved the Fermi level.", "At a charge of 0 the defect can capture a hole from the valence-band top, which frees 4.96 eV. Its luminescence isn't settled, since its levels aren't, so these numbers are only for information. The atoms then rearrange, by 22.2 amu^½ Å in mass-weighted distance, and give 1.29 eV to phonons, so the emission peaks at 3.67 eV. Of that relaxation, 0.46 eV is the correction for the cell's size, mostly for the ions' polarisation beyond it. The motion and its forces are only those within the cell. An atom moves by 1.5 Å or more, so that distance is too long if a like site lies nearer. By the forces that set off that motion, the phonons' mean energy is 53 meV, and so the Huang–Rhys factor is 24. That makes the band 0.62 eV wide at half its height in the cold, and 0.70 eV at 300 K. The two states' parabolas cross 2.6 eV up, which is the classical barrier to capture without light. Any error in HSE06's gap passes into these energies.", "The remaining notes are on the crystal's structure and ground state.", "Learned potentials relaxed some other structures of this formula and put them higher, and DFT didn't calculate them, so one may still be lower."]}, "run_times": {"this_property": ["Our DFT code, r²SCAN single point (28 atoms, 24 k-points): 21 s on 4 vCPUs (Intel Xeon).", "Our DFT code, HSE06 single point with band energies (28 atoms, 12 k-points, bands at 1 k-point): 99 s on 16 vCPUs (Intel Xeon).", "Our DFT code, r²SCAN single point with band energies (28 atoms, 54 k-points, bands at 4 k-points): 9 s on 16 vCPUs (AMD EPYC).", "Our DFT code, r²SCAN DFPT Γ-point phonons, permittivity and Born charges with their ground state (28 atoms, 24 k-points, further k-points of its own for the field's response): 76 s on 16 vCPUs (AMD EPYC).", "pydefect, finite-size charge corrections, 16 runs: 2 to 3 s each on 4 vCPUs (AMD EPYC), summing to 38 s.", "Its runs, timed or not, include those on the perfect crystal, and any on an element, but not those behind its hull of competing phases."]}}